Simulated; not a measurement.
{"formula": "MgIn2Te4", "space_group": "P-42m", "property": "large polarons", "method": {"name": "r²SCAN+rVV10, by Fröhlich's model and Feynman's solution of it, from the band masses, the Born charges and the vibrations at Γ, with the response to a field in r²SCAN", "program": "dft", "known_error": "In our tests on six simple semiconductors and halides, the electrons' coupling lay within 20% of the value that follows from measurements in five (listed by Devreese, arXiv:cond-mat/0004497) and was half of it in CuCl (whose measured phonon we took from memory), and holes, edges of d or f bands and compounds of Pb, Bi or Po weren't tested."}, "notes": ["Spin–orbit coupling is left out. Where an edge is made of the levels of In or Te, other than s levels, it can change that carrier's mass severalfold, and the other values change with the mass.", "Masses are in electron masses, at the polar phonons' energy from each band edge, and α is the Fröhlich coupling. The model leaves out short-range forces, which can trap a carrier whatever its α.", "The remaining notes are on the crystal's structure and ground state.", "The gap in r²SCAN+rVV10 is typically 20 to 30% too narrow, by our tests.", "With spin–orbit coupling a gap in r²SCAN+rVV10 is usually too narrow, so it needn't be nearer the real one than the gap without."], "caution": "Some of these results are doubtful; see the notes after them.", "values": {"electron_frohlich_coupling": 0.365, "electron_polaron_binding_meV": 7.8, "electron_polaron_mass_m_e": 0.17, "hole_frohlich_coupling": 0.799, "hole_polaron_binding_meV": 17, "hole_polaron_mass_m_e": 0.83, "mean_longitudinal_polar_phonon_meV": 21}, "structure": {"cell": {"a": 6.244, "c": 6.311}, "sites": [["Mg", "1a", 0, 0, 0], ["In", "2f", 0.5, 0, 0.5], ["Te", "4n", 0.2717, 0.2717, 0.2261]], "relaxed_in": "r²SCAN+rVV10", "starting_structure": "a calculated one from the Alexandria database"}, "ground_state": {"method": "r²SCAN+rVV10", "program": "dft", "energy_above_hull_meV_per_atom": 0, "magnetic_order": "none"}, "notes_on_the_results": {"notes": ["ε∞ is 7.68 and ε₀ is 10.6, and 1/ε∞ − 1/ε₀, as a mean over directions, is 0.0356. The longitudinal polar modes that screen most lie between 8 and 34 meV. One mean stands for them only roughly.", "Electrons, at Γ: the conductivity mass is 0.16, and α uses ⟨√m⟩² = 0.16. Summed over the polar modes, α is 0.36, and with a mean phonon of 21 meV the length √(ħ/2mω) is 33.6 Å. The polaron is bound by 7.8 meV, and its mass is 0.17. Another valley at A, 0.10 eV further from the gap, is left out.", "Holes, at Γ: the conductivity mass is 0.71, and α uses ⟨√m⟩² = 0.74, over 2 bands. Summed over the polar modes, α is 0.80, and with a mean phonon of 21 meV the length √(ħ/2mω) is 15.5 Å. The polaron is bound by 17.2 meV, and its mass is 0.83. By direction and band, the masses run from about 0.14 to 8.0 or more, so one mass stands for them only roughly.", "With so narrow a calculated gap, ε∞ and a light band's mass can be far off, and the polarons' values with them."]}, "run_times": {"this_property": ["r²SCAN+rVV10 finite-difference Γ-point phonons with their ground state (7 atoms, 5×5×5 k-mesh): 84 s on 16 vCPUs (Intel Xeon).", "r²SCAN DFPT permittivity and Born charges with their ground state (7 atoms, 5×5×5 k-mesh, further k-points of its own for the field's response): 62 s on 16 vCPUs (Intel Xeon).", "r²SCAN+rVV10 single point with band energies, 3 runs (7 atoms, 36 k-points): from 11 s (bands at 10 k-points) to 27 s (bands at 49 k-points) on 4 vCPUs (Intel Xeon), summing to 50 s.", "Together these used 42 vCPU-minutes."]}}